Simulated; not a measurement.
{"material": "amorphous Zr₆₁Si₂₉Y₁₀ oxide", "family": "amorphous high-κ oxides", "design": {"base": "Zr", "second": "Y", "second_percent": 10, "third": "Si", "third_percent": 29, "fourth": null, "fourth_percent": 0, "nitrogen": 0}, "nominal_atomic_percent": {"O": 66.1, "Si": 9.83, "Y": 3.39, "Zr": 20.68}, "method": "One cell of this glass, which learned potentials quenched from the melt and DFT then relaxed. One cell's values scatter about the glass's. Springs kept the hot anions from pairing. So fast a quench leaves more disorder than a real glass has, and the composition may really crystallise or unmix. VASP then calculated the cells in r²SCAN+rVV10 at one k-point, without spin. A cell counts as relaxed if no force is over 0.15 eV/Å. A learned potential proposes how the ions follow a strain or a field, and directions in which it slides are pinned. That can leave one cell's modulus a fifth too high. The moduli are Voigt's averages, an upper bound. Neighbours are counted within 1.32 times the cation's usual distance to its three nearest anions, and their means are over the cations. The mean bond length averages each kind of bond's median. The formation energy is from the elements' crystals and molecules, whose runs had their own cutoff and k-meshes, with no correction. The electrons' responses are plain r²SCAN's. The spectrum is of independent electrons on a finer mesh, with the empty bands raised by HSE06's shift. Tauc's line is fitted where α is 30,000 to 200,000 per cm, and no gap is given where it ends well below the cells' lowest transitions. The index is at 633 nm, from ε∞ in a finite field, with that spectrum's dispersion.", "check_against_measurements": {"summary": "Against measurements on dense films and bulk glasses of oxides and oxynitrides, this method's mean error, and its root-mean-square error in a change, were: density 1% low and 5% (45 cases); Young's modulus 18% low and 21% (29 cases); index 1% high and 3% (34 cases); dielectric constant κ 3% low and 37% (76 cases); Tauc gap 13% low and 23% (31 cases, and 1 with no value). Over amorphous materials of all sorts, they were 1% high and 2% for 50 bond lengths, and 1% high and 13% for 53 coordination numbers. No formation energy or thermal conductivity was compared.", "properties": {"density": {"bar": "met", "least_change_taken_as_resolved": "12%"}, "Young's modulus": {"bar": "missed, with an error in a change of 21% (23% among films), against a bar of 11% and 64% for predicting no change", "least_change_taken_as_resolved": "26%"}, "refractive index": {"bar": "missed, with an error in a change of 4.1% among films, against a bar of 3.5% and 19% for predicting no change", "least_change_taken_as_resolved": "7%"}, "dielectric constant κ": {"bar": "missed, with an error in a change of 37% (45% among films), against a bar of 15% and 90% for predicting no change", "least_change_taken_as_resolved": "57%"}, "Tauc gap": {"bar": "missed, with an error in a change of 23%, against a bar of 9% and 39% for predicting no change", "least_change_taken_as_resolved": "26%"}, "mean bond length": {"bar": "missed, with an error in a change of 2.7% among films, against a bar of 2% and 22% for predicting no change", "least_change_taken_as_resolved": "4%"}, "mean coordination number": {"bar": "missed, with an error in a change of 13% (15% among films), against a bar of 10% and 69% for predicting no change", "least_change_taken_as_resolved": "17%"}}}, "known_limit": "In the comparison with measurements, five of nine films with much La or Zr had a calculated κ of 1.6 to 1.8 times the measured one, though two of LaLuO₃ had a third too little. So a rise in κ that comes from adding either may not be real.", "atoms_in_the_cell": {"O": 68, "Si": 10, "Y": 4, "Zr": 21}, "density_g_per_cm3": 4.435, "youngs_modulus_gpa": 114.998, "mean_coordination": 5.629, "mean_bond_length_angstrom": 2.043, "formation_energy_ev_per_atom": -3.466, "static_dielectric_constant": 13.481, "refractive_index": 1.946, "tauc_gap_ev": 5.571, "bulk_modulus_gpa": 84.573, "shear_modulus_gpa": 45.155, "electronic_dielectric_constant": 3.68, "hse06_gap_between_levels_at_gamma_ev": 5.53, "failures": [], "structure_from_the_learned_potential": {"cubic_cell_side_angstrom": 11.091, "positions_angstrom": {"O": [[8.425, 8.297, 10.141], [8.366, 4.399, 1.845], [0.907, 0.013, 3.271], [9.451, 2.313, 3.899], [7.786, 8.396, 4.186], [4.443, 6.801, 5.773], [10.404, 5.916, 2.55], [8.579, 4.141, 6.588], [10.842, 8.364, 3.376], [6.039, 8.734, 6.898], [7.763, 7.064, 1.167], [10.693, 1.169, 6.969], [7.195, 10.669, 10.601], [9.67, 5.602, 8.661], [3.873, 5.41, 8.727], [0.076, 3.778, 7.569], [5.838, 6.211, 3.52], [4.434, 2.028, 9.647], [4.17, 5.496, 1.128], [10.784, 3.614, 0.997], [1.312, 1.792, 5.207], [3.925, 2.039, 5.967], [9.416, 8.384, 7.145], [3.455, 0.118, 4.111], [1.88, 2.12, 8.271], [4.305, 1.527, 1.312], [10.572, 1.895, 9.444], [7.296, 2.092, 10.522], [5.916, 3.904, 6.922], [5.764, 8.447, 9.675], [6.832, 3.422, 4.676], [9.606, 0.573, 1.028], [1.781, 7.512, 5.477], [3.629, 10.52, 6.64], [9.966, 6.789, 5.261], [8.201, 10.35, 6.269], [8.436, 9.468, 1.708], [2.262, 2.852, 0.049], [5.163, 7.822, 1.263], [2.335, 2.588, 2.807], [11.077, 8.53, 0.413], [7.532, 6.914, 8.218], [5.806, 0.251, 5.405], [9.151, 10.554, 8.899], [3.008, 9.572, 1.917], [6.268, 5.767, 10.557], [0.808, 4.67, 9.925], [4.683, 8.837, 3.72], [0.975, 4.62, 4.632], [5.945, 3.673, 1.911], [5.53, 10.232, 1.418], [0.143, 10.036, 5.577], [4.098, 10.658, 9.951], [6.992, 6.187, 5.704], [3.477, 7.956, 8.44], [9.368, 10.717, 3.709], [1.536, 10.426, 9.082], [7.55, 1.765, 6.694], [1.798, 4.977, 1.287], [7.446, 0.91, 2.369], [1.014, 6.217, 7.843], [4.065, 4.121, 3.73], [2.232, 7.026, 2.744], [6.365, 10.922, 8.018], [3.271, 4.613, 6.263], [9.811, 5.94, 0.201], [2.762, 7.208, 0.024], [1.728, 0.275, 0.459]], "Si": [[6.972, 0.267, 6.543], [7.286, 3.285, 6.27], [2.716, 6.315, 1.396], [4.176, 0.497, 5.515], [1.099, 3.944, 0.224], [0.118, 5.087, 8.529], [8.74, 10.997, 2.236], [9.857, 4.881, 1.429], [4.573, 9.125, 2.142], [0.225, 2.235, 8.032]], "Y": [[4.043, 3.305, 7.924], [1.974, 9.315, 4.175], [1.846, 9.256, 10.935], [10.926, 10.177, 7.758]], "Zr": [[9.482, 8.92, 4.999], [3.888, 3.458, 1.773], [8.912, 0.942, 10.284], [4.606, 9.647, 8.189], [2.83, 6.54, 7.032], [4.528, 6.758, 9.996], [6.275, 5.705, 1.694], [0.56, 6.423, 4.173], [8.197, 6.343, 10.038], [2.421, 3.303, 4.802], [2.469, 0.663, 2.28], [7.78, 2.769, 3.0], [7.783, 9.072, 8.222], [2.552, 1.049, 9.887], [8.704, 6.131, 6.726], [5.229, 5.035, 5.169], [9.82, 7.835, 1.617], [10.746, 0.924, 4.77], [5.69, 0.938, 10.94], [6.851, 8.903, 0.42], [6.047, 7.965, 5.004]]}}, "structure_relaxed_by_dft": {"cubic_cell_side_angstrom": 11.087, "positions_angstrom": {"O": [[8.419, 8.289, 10.139], [8.349, 4.399, 1.838], [0.884, 0.026, 3.271], [9.422, 2.31, 3.892], [7.78, 8.391, 4.16], [4.45, 6.799, 5.77], [10.393, 5.899, 2.568], [8.601, 4.141, 6.586], [10.84, 8.363, 3.368], [6.037, 8.733, 6.896], [7.762, 7.066, 1.175], [10.695, 1.15, 6.973], [7.201, 10.662, 10.581], [9.669, 5.599, 8.657], [3.882, 5.399, 8.728], [0.08, 3.77, 7.56], [5.835, 6.212, 3.525], [4.445, 2.023, 9.652], [4.163, 5.5, 1.144], [10.773, 3.606, 0.997], [1.304, 1.802, 5.208], [3.928, 2.042, 5.967], [9.401, 8.368, 7.142], [3.443, 0.127, 4.107], [1.885, 2.111, 8.271], [4.274, 1.518, 1.306], [10.573, 1.905, 9.446], [7.3, 2.086, 10.543], [5.937, 3.909, 6.936], [5.768, 8.449, 9.668], [6.831, 3.424, 4.68], [9.605, 0.587, 1.034], [1.785, 7.522, 5.481], [3.63, 10.516, 6.636], [9.959, 6.798, 5.259], [8.2, 10.34, 6.258], [8.443, 9.469, 1.688], [2.264, 2.857, 0.055], [5.164, 7.825, 1.268], [2.326, 2.597, 2.804], [11.083, 8.513, 0.405], [7.519, 6.907, 8.22], [5.804, 0.253, 5.398], [9.169, 10.537, 8.892], [3.011, 9.584, 1.904], [6.264, 5.777, 10.566], [0.809, 4.674, 9.918], [4.673, 8.841, 3.723], [0.995, 4.629, 4.644], [5.936, 3.665, 1.9], [5.541, 10.238, 1.419], [0.132, 10.025, 5.565], [4.096, 10.649, 9.958], [6.994, 6.191, 5.701], [3.474, 7.95, 8.436], [9.352, 10.713, 3.711], [1.549, 10.421, 9.068], [7.556, 1.761, 6.692], [1.781, 4.99, 1.284], [7.423, 0.898, 2.357], [1.011, 6.214, 7.82], [4.075, 4.114, 3.731], [2.232, 7.034, 2.754], [6.364, 10.918, 8.017], [3.29, 4.607, 6.264], [9.814, 5.946, 0.212], [2.765, 7.208, 0.025], [1.71, 0.273, 0.451]], "Si": [[6.972, 0.262, 6.54], [7.302, 3.286, 6.27], [2.711, 6.321, 1.401], [4.171, 0.498, 5.509], [1.094, 3.945, 0.223], [0.122, 5.083, 8.518], [8.733, 10.994, 2.235], [9.849, 4.876, 1.434], [4.576, 9.134, 2.141], [0.232, 2.227, 8.026]], "Y": [[4.061, 3.303, 7.934], [1.959, 9.311, 4.164], [1.85, 9.254, 10.918], [10.94, 10.14, 7.747]], "Zr": [[9.469, 8.92, 4.993], [3.883, 3.457, 1.772], [8.915, 0.932, 10.276], [4.599, 9.643, 8.195], [2.834, 6.54, 7.015], [4.525, 6.755, 9.989], [6.28, 5.71, 1.7], [0.554, 6.425, 4.181], [8.197, 6.33, 10.03], [2.429, 3.299, 4.806], [2.451, 0.67, 2.275], [7.75, 2.764, 2.986], [7.779, 9.068, 8.23], [2.556, 1.05, 9.892], [8.699, 6.134, 6.726], [5.231, 5.024, 5.173], [9.816, 7.828, 1.613], [10.731, 0.932, 4.768], [5.69, 0.938, 10.956], [6.851, 8.9, 0.411], [6.044, 7.969, 5.001]]}}, "run_times": ["melt and quench on the learned potential PET-MAD-S 1.6 (with VASP's single points, to correct its pressure), 6 runs (98 to 103 atoms): 6,586 to 7,654 s each on 4 vCPUs (AMD EPYC).", "r²SCAN+rVV10 relaxation in VASP, 6 runs (98 to 103 atoms): 299 to 1,229 s each on 16 vCPUs (AMD EPYC).", "r²SCAN response to a field in VASP, 4 runs (98 to 103 atoms): 1,284 to 2,010 s each on 16 vCPUs (AMD EPYC).", "r²SCAN+rVV10 force constants in VASP, 4 runs (98 to 103 atoms): 430 to 683 s each on 16 vCPUs (AMD EPYC, Intel Xeon).", "r²SCAN+rVV10 elastic constants in VASP, 6 runs (98 to 103 atoms): 656 to 1,154 s each on 16 vCPUs (AMD EPYC).", "HSE06 levels in VASP, 4 runs (98 to 103 atoms): 203 to 332 s each on 16 vCPUs (AMD EPYC, Intel Xeon).", "r²SCAN optical spectrum in VASP, 4 runs (98 to 103 atoms): 575 to 1,023 s each on 16 vCPUs (AMD EPYC)."]}